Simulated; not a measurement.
{"formula": "BaIn2O4", "space_group": "P2_1/m", "property": "point defect", "of": {"defect": "Gd on In's site", "site": ["In", "2e", 0.3457, 0.25, 0.8684]}, "method": {"name": "HSE06 supercell at one k-point, with the atoms held where r²SCAN left them after a search in PBEsol, and corrected for its size, with the 4f electrons of Gd held in the core, as many as Gd³⁺ has", "program": "VASP 6.6.1, with our DFT code for the band gap and the permittivities, and pydefect 0.10.1 for the correction", "known_error": "This sort of defect wasn't checked systematically, but donors' levels deeper than 0.1 eV were 0.3 eV from measured ones on average, and anion vacancies' 0.5 eV; any level at which the 4f shell of Gd gains or loses an electron is missing, and so is any charge that needs one."}, "notes": ["An electron that might trap itself beside it wasn't sought.", "The remaining notes are on the crystal's structure and ground state.", "The gap in r²SCAN is typically 20 to 30% too narrow, by our tests."], "caution": "Some of these results are doubtful; see the notes after them.", "structure": {"cell": {"a": 6.379, "b": 4.352, "c": 8.09, "beta": 101.19}, "sites": [["Ba", "2e", 0.2315, 0.25, 0.4267], ["In", "2e", 0.3457, 0.25, 0.8684], ["In", "2e", 0.8442, 0.25, 0.8883], ["O", "2e", 0.0396, 0.25, 0.6946], ["O", "2e", 0.1454, 0.25, 0.0702], ["O", "2e", 0.5593, 0.25, 0.6895], ["O", "2e", 0.6376, 0.25, 0.0693]], "relaxed_in": "r²SCAN", "starting_structure": "a calculated one from the Open Quantum Materials Database"}, "values": {"stable_charges": null, "transition_levels": null}, "ground_state": {"method": "r²SCAN", "program": "our DFT code", "energy_above_hull_meV_per_atom": 0, "magnetic_order": "none"}, "notes_on_the_results": {"notes": ["Charges from +2 to −2 were calculated, in a supercell of 70 atoms whose images lie 10.2 Å apart. There, at one mean-value k-point, away from Γ, VASP relaxed 18 defect structures with PBEsol, and then, with r²SCAN, the best at each charge that the defect held. A relaxation stops, often at its first step in the second functional, once it is predicted to gain under 4 meV more in the first or 8 meV in the second, and that gain is counted. One that runs out of steps may have up to 50 meV left. The size correction (after Kumagai and Oba) uses a static permittivity of 10.5 to 13.6 by axis. Of two sites it is on the one that is lowest at a charge of 0, by 0.43 eV in PBEsol. Its other charges were started only there, and on another site its levels may differ.", "VASP then ran HSE06 on two of the defect's structures and on the perfect cell, with the atoms held. Those are the states that were stable in r²SCAN or might become so, and the hybrid hasn't tested any other charge. The valence-band top is the perfect cell's highest level, moved by r²SCAN's step from its k-point to the true top, and the gap of 3.7 eV is HSE06's by our DFT code.", "Its levels in HSE06 aren't settled, since the study in r²SCAN, with self-interaction taken out, traps a hole on it, and the hybrid binds it less than that study does, and by under 0.6 eV if at all, on a structure from that study.", "Counting from the valence-band top, the study from r²SCAN's energies, in the same gap, has (+1/0) at 0.42 eV. That study's energy at a charge of +1 isn't plain r²SCAN's, whose self-interaction tends to spread a carrier. The trapped hole's energy is taken from its orbital, as calculated in the same structure without that carrier. Not all of that study's levels are settled.", "These further numbers aren't settled. By HSE06's own states, at +1 and 0, (+1/0) lies 0.11 eV above the valence-band top."]}, "run_times": {"this_property": ["Our DFT code, r²SCAN single point (14 atoms, 48 k-points): 9 s on 4 vCPUs (AMD EPYC).", "Our DFT code, HSE06 single point with band energies (14 atoms, 50 k-points, bands at 1 k-point): 73 s on 16 vCPUs (AMD EPYC).", "Our DFT code, r²SCAN single point with band energies (14 atoms, 80 k-points, bands at 4 k-points): 11 s on 4 vCPUs (AMD EPYC).", "Our DFT code, r²SCAN DFPT Γ-point phonons, permittivity and Born charges with their ground state (14 atoms, 72 k-points, further k-points of its own for the field's response): 38 s on 16 vCPUs (AMD EPYC).", "pydefect, finite-size charge corrections, 21 runs: 2 to 6 s each on 4 vCPUs (AMD EPYC), summing to 57 s.", "Its runs, timed or not, include those on the perfect crystal, and the semilocal search for the defect's structures."]}}